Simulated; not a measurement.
{"formula": "Ti2O", "space_group": "P-3m1", "property": "plasma frequency and Fermi velocity", "method": {"name": "r²SCAN", "program": "The DFT code and BoltzTraP2 26.3.1", "known_error": "In our tests on 28 metals, its plasma frequencies missed the measured ones by 13% in the median and were mostly too high, most of all in the magnets Fe and FeSn, at 1.7 and 2.6 times the measured."}, "notes": ["BoltzTraP2 interpolated the bands from 656 irreducible k-points. The sums over the Fermi surface are at 300 K, without spin–orbit coupling. The plasma frequency is Drude's, unscreened. All electrons are taken to have one mean free path λ, which isn't calculated. Correlations that make electrons heavier are left out.", "The remaining notes are on the crystal's structure and ground state.", "A real form can lie above another if it is made at high pressure or temperature. DFT can also misrank two forms, as r²SCAN puts rutile above anatase, and hcp Co above bcc."], "caution": "The crystal's structure or ground state is in some doubt; see the notes after the results.", "values": {"plasma_frequency_eV": 3.79, "rms_fermi_velocity_1e5_m_per_s": 4.64, "resistivity_times_mean_free_path_1e-16_ohm_m2": 16.3, "lowest_plasma_frequency_eV": 3.19, "highest_plasma_frequency_eV": 4.76, "resistivity_times_mean_free_path_along_best_axis_1e-16_ohm_m2": 11.4, "resistivity_times_mean_free_path_along_worst_axis_1e-16_ohm_m2": 20.8}, "structure": {"cell": {"a": 2.952, "c": 4.813}, "sites": [["Ti", "2d", "1/3", "2/3", 0.2688], ["O", "1a", 0, 0, 0]], "relaxed_in": "r²SCAN", "starting_structure": "a calculated one from the Materials Project"}, "ground_state": {"method": "r²SCAN", "program": "dft", "energy_above_hull_meV_per_atom": 6, "magnetic_order": "none"}, "notes_on_the_results": {"notes": ["The plasma frequency is 3.19 eV in the ab plane and 4.76 along c, with a root mean square of 3.79.", "The resistivity times λ is 20.8 × 10⁻¹⁶ Ω m² in the ab plane and 11.4 along c, with a harmonic mean of 16.3.", "The remaining notes are on the crystal's structure and ground state.", "The crystal lies 6 meV per atom above another structure of this formula, one built by analogy with a form of Ti₆O₂N, in space group Pnnm."]}, "run_times": {"this_property": ["r²SCAN single point with band energies, 3 runs (3 atoms, 1,352 k-points): from 5 s (bands at 320 k-points) to 10 s (bands at 656 k-points) on 4 vCPUs (Intel Xeon), summing to 21 s.", "BoltzTraP2, band interpolation and Boltzmann transport, 2 runs (3 atoms, 3 bands): 6 s (231 irreducible k-points) and 6 s (656 irreducible k-points) on 4 vCPUs (Intel Xeon).", "Together these used 2.2 vCPU-minutes."]}}